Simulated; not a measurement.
{"formula": "Cs3I2Cl", "space_group": "P-3m1", "property": "refractive index and optical absorption", "method": {"name": "r²SCAN+rVV10 by independent particles, moved to HSE06's gap, without excitons, local fields, phonons or spin–orbit coupling", "program": "dft", "known_error": "In our tests on 54 crystals with direct gaps over 1.2 eV, it missed the refractive index measured below the gap by 3% on average, while Abbe numbers were about a quarter too high, and absorption near the edge was often only half the measured."}, "notes": ["If p, d or f levels of I form a band edge, spin–orbit coupling mixes them, which can shrink the spread between polarisations.", "The onsets rest on HSE06's gap, which is too narrow in such halides, and leave out excitons, which lower a real edge and so take back part of that error. In our tests on five, that gap lay from 1.5 eV under the measured edge of absorption to 0.3 above it.", "The remaining notes are on the crystal's structure and ground state.", "The gap of a halide in r²SCAN+rVV10 is typically 25 to 35% too narrow, by our tests.", "With spin–orbit coupling a gap in r²SCAN+rVV10 is usually too narrow, so it needn't be nearer the real one than the gap without."], "caution": "Some of these results are doubtful; see the notes after them.", "values": {"refractive_index_at_long_wavelengths": 1.67, "electronic_permittivity": 2.8, "refractive_index_at_589_nm": 1.71, "refractive_index_at_589_nm_by_polarisation": {"across c": 1.7, "along c": 1.71}, "birefringence_at_long_wavelengths": 0.007, "birefringence_at_589_nm": 0.008, "abbe_number": 30, "onset_of_direct_absorption_at_1_per_μm_eV": 5.06, "onset_above_band_gap_eV": 0.04, "onset_of_direct_absorption_at_10_per_μm_eV": 5.52, "direct_absorption_at_589_nm_per_μm": 0, "efficiency_of_an_ideal_solar_cell_0.5_μm_thick_by_direct_absorption_percent": 0.0}, "structure": {"cell": {"a": 5.241, "c": 12.817}, "sites": [["Cs", "1a", 0, 0, 0], ["Cs", "2d", "1/3", "2/3", 0.3613], ["I", "2d", "1/3", "2/3", 0.819], ["Cl", "1b", 0, 0, 0.5]], "relaxed_in": "r²SCAN+rVV10", "starting_structure": "a calculated one from the Open Quantum Materials Database"}, "ground_state": {"method": "r²SCAN+rVV10", "program": "dft", "energy_above_hull_meV_per_atom": 49, "magnetic_order": "none"}, "notes_on_the_results": {"notes": ["Every transition is moved up by 0.56 eV, which makes the least direct gap 5.02 eV, as in HSE06. That is also its band gap.", "The transition across r²SCAN+rVV10's least direct gap, at Γ, is allowed: its Kane energy 2|p|²/m is 3.37 eV, as a mean over polarisations (5.0 across c and 0.00 along c). That is summed over the 2 transitions within about 0.03 eV of the lowest.", "Some polarisation reaches 1 per μm at 5.04 eV, and at 5.22 eV all of them do, a spread of 0.17 eV. By axis, it is first reached at 5.04 eV across c and 5.22 eV along c.", "Up to 12 eV, the mean ε₂, smoothed by 0.1 eV, has peaks of 3.4 at 7.2 eV, 4.5 at 8.7 eV, 1.3 at 10.8 eV and 1.4 at 11.4 eV.", "Spin–orbit coupling, which is left out, narrows the least direct gap by 0.33 eV, and may move the onsets by as much."]}, "run_times": {"this_property": ["HSE06 single point with band energies (6 atoms, 36 k-points, bands at 3 k-points): 10 s on 16 vCPUs (AMD EPYC).", "r²SCAN+rVV10 single point with independent-particle optics (6 atoms, 81 k-points, 84 bands, k·p interpolation between the k-points): 20 s on 4 vCPUs (Intel Xeon).", "r²SCAN+rVV10 single point with independent-particle optics (6 atoms, 81 k-points, 1 k-point for the optics, 22 empty bands): 14 s on 4 vCPUs (Intel Xeon).", "Together these used 4.9 vCPU-minutes."]}}